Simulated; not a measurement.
{"formula": "Ru6ZnAl5", "space_group": "Immm", "property": "electric field gradients and quadrupole couplings", "method": {"name": "r²SCAN", "program": "dft", "known_error": "In our tests on 74 crystals, 83 quadrupole couplings of various elements lay typically 10% from the measured ones, and within 25% four times in five, though small ones can be far off."}, "notes": ["The gradients are for atoms at rest. Vzz is the tensor's principal value of largest size. A coupling is the size of eQVzz/h, for the isotope's tabulated quadrupole moment Q (Stone, IAEA, INDC(NDS)-0833, 2021). A site's number counts its element's sites in the structure's order."], "caution": "Some of these results are doubtful; see the notes after them.", "structure": {"cell": {"a": 4.222, "b": 5.96, "c": 12.666}, "sites": [["Ru", "4g", 0, 0.2495, 0], ["Ru", "8l", 0, 0.2502, 0.3332], ["Zn", "2b", 0, 0.5, 0.5], ["Al", "2c", 0.5, 0.5, 0], ["Al", "4i", 0, 0, 0.1673], ["Al", "4j", 0.5, 0, 0.3336]], "relaxed_in": "r²SCAN", "starting_structure": "a calculated one from the Alexandria database"}, "values": {"sites": {"Ru1": {"Vzz_1e21_V_per_m2": -0.98, "asymmetry": 0.78, "isotope": "101Ru", "quadrupole_coupling_size_MHz": 10.9, "highest_NQR_line_MHz": 2.98}, "Ru2": {"Vzz_1e21_V_per_m2": null}, "Zn": {"Vzz_1e21_V_per_m2": 0.34, "asymmetry": 0.18, "isotope": "67Zn", "quadrupole_coupling_size_MHz": 0.992, "highest_NQR_line_MHz": 0.296}, "Al1": {"Vzz_1e21_V_per_m2": 0.21, "asymmetry": 0.19, "Vzz_axis": "along c", "isotope": "27Al", "quadrupole_coupling_size_MHz": 0.753, "highest_NQR_line_MHz": 0.224}, "Al2": {"Vzz_1e21_V_per_m2": -0.12, "asymmetry": 0.09, "Vzz_axis": "along c", "isotope": "27Al", "quadrupole_coupling_size_MHz": 0.418, "highest_NQR_line_MHz": 0.125}, "Al3": {"Vzz_1e21_V_per_m2": -0.03}}}, "ground_state": {"method": "r²SCAN", "program": "dft", "energy_above_hull_meV_per_atom": 46, "magnetic_order": "none"}, "notes_on_the_results": {"notes": ["In 10²¹ V/m², Vzz comes out as +0.88 (asymmetry 0.07) at Ru2. That isn't given as a value, since it changes much with the k-points.", "At Al1, a coarser mesh of k-points changes the gradient by 6%.", "At Al2, a coarser mesh of k-points changes the gradient by 10%.", "At Al3, a coarser mesh of k-points changes the gradient by 18%.", "By Löwdin's projections, Al1's p orbital along the axis of Vzz holds 0.70 electrons, and the two across it 0.77 each on average; Al2's p orbital along the axis of Vzz holds 0.77 electrons, and the two across it 0.73 each on average; Al3's p orbital along the axis of Vzz holds 0.71 electrons, and the two across it 0.71 each on average. These counts move charge from anions to cations, so they compare only between sites with like neighbours, and to about 0.03 electron. In our tests an imbalance of under 0.2 electron followed the gradient poorly.", "At Ru1 and Zn, a coarser mesh of k-points may change the gradient by up to a quarter, or by 0.04 × 10²¹ V/m² where it is small.", "At Al3 the asymmetry comes out as 0.73, with Vzz along b, and 27Al's coupling and highest NQR line as 0.117 and 0.032 MHz. Only Vzz is given as a value, and it shows only that the gradient is near zero, since in a metal so small a one may be mostly the k-mesh's noise."]}, "run_times": {"this_property": ["r²SCAN single point with electric field gradients (12 atoms, 1,125 k-points): 11 s on 16 vCPUs (AMD EPYC).", "r²SCAN single point with electric field gradients (12 atoms, 540 k-points): 18 s on 4 vCPUs (AMD EPYC).", "r²SCAN single point (12 atoms, 540 k-points): 32 s on 4 vCPUs (AMD EPYC).", "Together these used 6.3 vCPU-minutes."]}}